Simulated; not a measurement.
{"formula": "K2Zn3SnP4", "space_group": "Cm", "property": "relaxed structure and formation energy", "method": {"name": "r²SCAN", "program": "dft", "known_error": "On compounds other than oxides and halides in our tests, it missed measured formation enthalpies by 0.06 eV per atom and volumes by 1.6% on average. Its competing phases and elements may have used any of our builds. Put on one zero, their energies agreed within 0.13 meV per atom in nine of ten, but about one magnetic run in fifty ended in another state."}, "notes": ["A learned potential took the relaxation's first steps, and DFT finished it. No distortion of lower symmetry was looked for, except any that an order of spins or orbitals brings, so the crystal may be unstable against one.", "The values with spin–orbit coupling rest on a further run, with no atom moved. All the others leave it out.", "The hull is built from a list of measured and predicted phases of these elements, in the same method. Most of those were relaxed by a learned potential and then loosely by DFT, which in a few left the potential's cell as it was.", "A label such as K1 counts that element's sites, in the structure's order.", "The formation energy is relative to bcc K, hcp Zn, grey Sn and black P (measured enthalpies usually start from red P or else from white P, which lies higher).", "Our list of phases has no other structure of this formula, so none was compared."], "caution": "Some of these results are doubtful; see the notes after them.", "structure": {"cell": {"a": 17.607, "b": 4.052, "c": 7.01, "beta": 113.31}, "sites": [["K", "2a", 0, 0, 0], ["K", "2a", 0.4927, 0, 0.5], ["Zn", "2a", 0.1599, 0, 0.82], ["Zn", "2a", 0.2923, 0, 0.6175], ["Zn", "2a", 0.6685, 0, 0.3533], ["Sn", "2a", 0.804, 0, 0.1464], ["P", "2a", 0.1373, 0, 0.4731], ["P", "2a", 0.3543, 0, 0.0051], ["P", "2a", 0.6469, 0, 0.9861], ["P", "2a", 0.8482, 0, 0.5329]], "relaxed_in": "r²SCAN", "before_relaxation": {"source": "a calculated one, made by putting other elements into a structure from the Materials Project or the Crystallography Open Database and relaxing it with the learned potential PET-OMat", "space_group": "Cm", "cell": {"a": 17.795, "b": 4.098, "c": 7.066, "beta": 113.19}, "sites": [["K", "2a", 0, 0, 0], ["K", "2a", 0.4904, 0, 0.4956], ["Zn", "2a", 0.1587, 0, 0.8188], ["Zn", "2a", 0.2896, 0, 0.6126], ["Zn", "2a", 0.6698, 0, 0.3557], ["Sn", "2a", 0.8029, 0, 0.1395], ["P", "2a", 0.1349, 0, 0.4706], ["P", "2a", 0.3539, 0, 0], ["P", "2a", 0.6465, 0, 0.9861], ["P", "2a", 0.8454, 0, 0.5267]]}}, "values": {"formation_energy_eV_per_atom": -0.455, "energy_above_hull_meV_per_atom": 10, "cohesive_energy_eV_per_atom": 2.75, "band_gap_eV": 0.46, "gap_is_direct": true, "least_direct_gap_eV": 0.46, "density_g_per_cm3": 3.74, "volume_Å3_per_atom": 22.96, "magnetic_order": "none", "formation_energy_with_spin_orbit_eV_per_atom": -0.454, "band_gap_with_spin_orbit_eV": 0.46, "least_direct_gap_with_spin_orbit_eV": 0.46, "dimensions_of_bonding": 3, "is_polar": true, "nearest_neighbours_Å": {"Zn–P": 2.3, "Sn–P": 2.51, "K–P": 3.24}, "neighbours": {"K1": "6 P at 3.24 to 3.32 Å", "K2": "6 P at 3.32 to 3.42 Å [KP₆ octahedron, angles 74 to 105°]", "Zn1": "4 P (1 at 2.30, 2 at 2.39 and 1 at 3.14 Å) [ZnP₄, with angles of 96, 98, 116 and 120°]", "Zn2": "4 P (2 at 2.43, 1 at 2.50 and 1 at 2.51 Å) and 2 Zn at 3.01 Å [ZnP₄ tetrahedron, angles 103 to 113°]", "Zn3": "4 P (2 at 2.34, 1 at 2.45 and 1 at 2.90 Å) and 2 Zn at 3.01 Å [ZnP₄ tetrahedron, uneven bonds, angles 98 to 120°]", "Sn": "4 P (1 at 2.51, 1 at 2.54 and 2 at 2.56 Å) [SnP₄ tetrahedron, angles 104 to 114°]", "P1": "4 Zn (1 at 2.30, 2 at 2.34 and 1 at 2.51 Å) and 3 K (1 at 3.24 and 2 at 3.32 Å)", "P2": "2 Zn at 2.50 and 3.14 Å, 2 Sn at 2.56 Å and 3 K (2 at 3.28 and 1 at 3.36 Å)", "P3": "3 Zn (2 at 2.39 and 1 at 2.45 Å), 1 Sn at 2.54 Å and 3 K (2 at 3.32 and 1 at 3.42 Å)", "P4": "3 Zn (2 at 2.43 and 1 at 2.90 Å), 1 Sn at 2.51 Å and 3 K (1 at 3.31 and 2 at 3.33 Å)"}, "shortest_distances_of_other_pairs_Å": {"Zn–Sn": 3.25, "K–Zn": 3.51, "K–Sn": 3.84}, "lowest_mixture_of_other_formulas": [{"formula": "KZnP", "space_group": "P6_3/mmc", "share_of_atoms": 0.6, "formation_energy_eV_per_atom": -0.593, "structure_is_from": "the Materials Project"}, {"formula": "ZnSnP2", "space_group": "I-42d", "share_of_atoms": 0.4, "formation_energy_eV_per_atom": -0.275, "structure_is_from": "the Materials Project"}], "energy_above_that_mixture_meV_per_atom": 10}, "notes_on_the_results": {"notes": ["With a gap as narrow as this crystal's, r²SCAN can put the wrong valley lowest, as it does in Ge.", "Through its 4 P, Zn1 shares edges with 1 Zn and 2 Sn, and corners with 6 Zn (Zn–P–Zn 114 to 120°). Through its 4 P, Zn2 shares edges with 3 Zn, and corners with 2 Zn (Zn–P–Zn 113°) and 4 Sn. Through its 4 P, Zn3 shares edges with 2 Zn and 1 Sn, and corners with 6 Zn (Zn–P–Zn 114 to 120°). Through its 4 P, Sn shares edges with 3 Zn, and corners with 4 Zn and 2 Sn (Sn–P–Sn 104°). That count leaves out K.", "No moments survive from a start with parallel spins.", "The band gap is direct, at Γ.", "In r²SCAN, a gap as narrow as this crystal's is often half the real one, or less."]}, "run_times": {"relaxation_and_ground_state": ["The learned potential PET-MAD, first guess at the structure, which DFT may not use (10 atoms): 11 s on 4 vCPUs (Intel Xeon).", "r²SCAN single point, 4 runs (10 atoms): from 21 s (48 k-points, spin-polarised) to 29 s (192 k-points) on 4 vCPUs (Intel Xeon), summing to 1.7 min.", "r²SCAN relaxation (10 atoms, 80 k-points, 6 steps): 10 s on 16 vCPUs (Intel Xeon).", "r²SCAN single point with band energies (10 atoms, 135 k-points, bands at 146 k-points): 10 s on 16 vCPUs (AMD EPYC).", "r²SCAN single point with band energies (10 atoms, 135 k-points, bands at 16 k-points): 46 s on 4 vCPUs (Intel Xeon).", "r²SCAN+SOC single point with band energies (10 atoms, 48 k-points, bands at 10 k-points): 8 s on 16 vCPUs (Intel Xeon).", "Together these used 18 vCPU-minutes."]}}